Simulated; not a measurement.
{"formula": "Am2SiO4(CO3)", "space_group": "P-1", "property": "magnetic ordering temperature, exchange couplings and magnons", "method": {"name": "r²SCAN fit to collinear orders' energies, with a classical Monte Carlo", "program": "The DFT code and UppASD 6.0.2", "known_error": "Our tests had too few crystals with such spins to give its error."}, "notes": ["These values belong to the calculated collinear order, which may well not be the real one, and another order would have others.", "The couplings are from the energies of collinear orders, with the relaxed crystal held. 28 runs were made, in cells of up to 44 atoms. The k-meshes have 36 to 80 points.", "The Curie–Weiss temperature is much rougher than an ordering temperature, and can have the wrong sign where couplings compete.", "With the same couplings, quantum spins S would have mean-field and Curie–Weiss temperatures (S + 1)/S times as large as these classical ones.", "An element's sites are numbered as they come in the structure.", "The remaining notes are on the crystal's structure and ground state.", "Nearly all the compounds of Am from which the hull is built are copies of like elements' compounds, so a missing competing phase is likelier than usual.", "A partly filled 5f shell has several states in r²SCAN, and a calculation can end in one that is up to 0.1 eV per atom above the lowest, with another gap and another ranking of the magnetic orders. In our tests against measurement, r²SCAN bound trivalent americium too weakly, by about 0.8 eV for each Am atom, and tetravalent by 0.4. So it can make americium divalent where it really isn't.", "The ground state's moments on americium are the spins alone, without the orbital moments that spin–orbit coupling brings. In trivalent americium, the usual kind, the orbital moment cancels the spin, so americium may really have no moment.", "r²SCAN puts the filled 5f levels of americium too high and the empty ones too low, so the real gap may be much wider than r²SCAN's, as it was by 1.5 to 2 eV in our tests of three dioxides.", "The ground state's two gaps alone don't show whether spin–orbit coupling has inverted the bands.", "With spin–orbit coupling a gap in r²SCAN is usually too narrow, unless the bands are inverted, so it needn't be nearer the real one than the gap without.", "r²SCAN can choose the wrong magnetic order, or give one to a crystal that really has none."], "caution": "Some of these results are doubtful; see the notes after them.", "values": {"curie_temperature_K": null}, "structure": {"cell": {"a": 6.626, "b": 6.677, "c": 6.884, "alpha": 94.16, "beta": 117.2, "gamma": 91.55}, "sites": [["Am", "2i", 0.2181, 0.3596, 0.2946], ["Am", "2i", 0.2482, 0.0931, 0.7934], ["Si", "2i", 0.2462, 0.8508, 0.2694], ["C", "2i", 0.3167, 0.5947, 0.7669], ["O", "2i", -0.0041, 0.2697, 0.9068], ["O", "2i", 0.174, 0.7248, 0.7541], ["O", "2i", 0.1642, 0.0231, 0.3994], ["O", "2i", 0.2375, 0.4188, 0.6622], ["O", "2i", 0.3758, 0.9688, 0.1553], ["O", "2i", 0.3963, 0.6862, 0.4261], ["O", "2i", 0.4697, 0.3626, 0.1218]], "relaxed_in": "r²SCAN", "starting_structure": "a guess, made by putting other elements into another crystal's structure, with its cell estimated from like compounds, by learned potentials and a fit to DFT's volumes"}, "ground_state": {"method": "r²SCAN", "program": "dft", "energy_above_hull_meV_per_atom": 0, "magnetic_order": "ferromagnetic", "kind_of_order_is_decided_in_this_method": false}, "notes_on_the_results": {"notes": ["Because of the f moments of Am, none of the figures below is given as a value.", "They are fitted to E = −Σ J e·e over pairs of unit vectors, so a positive J favours parallel spins. There are 16 couplings, out to 6.1 Å, which take in those of longer bonds. Of the couplings, 7 are too small to tell from none, and taken as none. The fit misses the energies by 0.20 meV per spin, where those energies span 4.5 meV per spin. So large a misfit could hide weak couplings that matter, so the results are rough. The spins are Am1 6.0 and Am2 6.0 μB, by the orders' net moments. Spin–orbit coupling is left out, and the functional describes the f moments of Am badly, so what follows may be far from the truth.", "The chief couplings in meV, each with the first atom's number of such neighbours: Am2–Am2 +1.09 (1 at 3.58 Å), −1.79 (1 at 3.95 Å); Am1–Am1 +1.28 (1 at 3.83 Å); Am1–Am2 +0.52 (1 at 3.86 Å), +1.05 (1 at 3.91 Å), +0.77 (1 at 4.07 Å), +1.08 (1 at 4.74 Å), +0.39 (1 at 4.93 Å), +0.40 (1 at 5.72 Å).", "All of one atom's couplings add up to: Am1 +5.50, Am2 +3.51 meV.", "This order isn't quite stable in the model, but cooling it in UppASD finds nothing that is lower by a thousandth of its energy.", "In a classical Monte Carlo (UppASD) it orders at 12 K, against 18 K in mean field. In one direction the order has next to no stiffness, so the Monte Carlo's figure depends much on the shape of the sample that was simulated, and isn't given as a value. The Curie–Weiss temperature is +17 K for these classical spins.", "Magnons, by UppASD's linear spin-wave theory without anisotropy: their band is 3.3 meV wide, and some spins twist almost freely, at least in one direction, so no stiffness is given for the long waves.", "The remaining notes are on the crystal's structure and ground state.", "The magnetic order is undecided, since the lowest states are too close to rank with confidence."]}, "run_times": {"this_property": ["r²SCAN single point, 28 runs (spin-polarised): from 36 s (22 atoms, 80 k-points) to 7.9 min (44 atoms, 60 k-points) on 16 vCPUs, summing to 63 min.", "UppASD, classical Heisenberg Monte Carlo temperature scan with the model's ground state and spin waves (4 spins and 15 couplings per cell, supercells of some thousands of spins): 28 s on 16 vCPUs (Intel Xeon).", "Together these used 17 vCPU-hours."]}}